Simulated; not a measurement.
{"formula": "C9H16O5Si2", "space_group": "C2/c", "property": "orbital make-up of the electronic states", "method": {"name": "r²SCAN+rVV10, with Löwdin's projections of the states", "program": "our DFT code", "known_error": "In our tests on 61 crystals, our DFT code and VASP agreed within 0.05 eV on a centre and 1 point on a share nine times in ten, but another choice of orbitals often changes a share by 10 to 60% of itself, and typically moves a centre by 0.1 eV, or by 0.3 for an early metal's d and 0.7 for a metal's p."}, "notes": ["Our DFT code projects the states on free atoms' orbitals, made orthogonal by Löwdin's method, and our own script averages over energy, so counts and shares are approximate.", "A shell's centre is the mean energy of the middle 80% of its filled states, over all its element's atoms, and its marks are the means around their 10% and 90% points. Its count includes its share of the bonds, so a formally empty shell has one too.", "Energies are from the valence-band top, and states are counted down to −12 eV. A shell may have gaps between its marks, so its centre is a mean and needn't be a level. Weight in a distant band can pull a mark far out, and the centre too.", "The shares of the highest filled and the lowest empty state are means over any states that are degenerate with them. Those within 0.3 eV can differ, since a flatter band nearby can outweigh that state.", "The remaining notes are on the crystal's structure and ground state.", "In a crystal of molecules, the gap in r²SCAN+rVV10 was typically 35 to 45% narrower than by G₀W₀ in our tests."], "caution": "Some of these results are doubtful; see the notes after them.", "values": {"filled_shells": {"H 1s": {"electrons_per_atom": 0.8, "centre_eV": -5.21, "lower_mark_eV": -11.5, "upper_mark_eV": -1.1}, "Si 3p": {"electrons_per_atom": 1.2, "centre_eV": -4.92, "lower_mark_eV": -11.2, "upper_mark_eV": -1.7}, "C 2p": {"electrons_per_atom": 3.0, "centre_eV": -3.93, "lower_mark_eV": -8.0, "upper_mark_eV": -0.7}, "O 2p": {"electrons_per_atom": 4.9, "centre_eV": -3.02, "lower_mark_eV": -7.4, "upper_mark_eV": -0.3}}, "shares_within_0.3_eV_of_the_valence_band_top_percent": {"O 2p": 53, "C 2p": 30, "H 1s": 14, "Si 3p": 1, "the rest": 2}, "shares_within_0.3_eV_of_the_conduction_band_bottom_percent": {"H 1s": 32, "C 2p": 18, "Si 3p": 4, "O 2p": 2, "the rest": 44}, "shares_of_the_highest_filled_state_percent": {"O 2p": 58, "C 2p": 27, "H 1s": 13, "the rest": 2}, "shares_of_the_lowest_empty_state_percent": {"H 1s": 32, "C 2p": 15, "Si 3p": 2, "O 2p": 1, "the rest": 49}}, "structure": {"cell": {"a": 9.901, "b": 7.649, "c": 14.864, "beta": 103.91}, "sites": [["H", "8f", 0.0666, 0.0759, 0.4441], ["H", "8f", 0.0463, 0.4474, 0.4355], ["H", "8f", 0.0729, 0.3129, 0.222], ["H", "8f", 0.1059, 0.0908, 0.1221], ["H", "8f", 0.1892, 0.429, 0.9984], ["H", "8f", 0.2064, 0.4382, 0.4036], ["H", "8f", 0.2337, 0.0174, 0.2476], ["H", "8f", 0.267, 0.092, 0.3634], ["Si", "8f", 0.0799, 0.2876, 0.852], ["C", "4e", 0, 0.2374, 0.25], ["C", "8f", 0.0065, 0.0264, 0.1182], ["C", "8f", 0.0495, 0.0688, 0.2983], ["C", "8f", 0.1363, 0.4748, 0.9293], ["C", "8f", 0.1983, 0.0094, 0.3116], ["O", "4e", 0, 0.6399, 0.25], ["O", "8f", 0.0252, 0.1585, 0.6081], ["O", "8f", 0.2153, 0.168, 0.845]], "relaxed_in": "r²SCAN+rVV10", "starting_structure": "a measured one from the Crystallography Open Database"}, "ground_state": {"method": "r²SCAN+rVV10", "program": "our DFT code", "energy_above_hull_meV_per_atom": 229, "magnetic_order": "none"}, "notes_on_the_results": {"notes": ["What a shell has below the lowest energy that is counted, as in the 2s bands of N, O and F, is left out, so its count can be short. That limit may run through a band here, so the marks and centres of H 1s and Si 3p may depend on it.", "The rest of the states lies in shells that aren't named, such as most elements' outer s, or in no orbital, as between the atoms. At the conduction-band bottom it is so large that the named shells are a poor description.", "The remaining notes are on the crystal's structure and ground state.", "Its volume ends 9% smaller than in the measured structure from which it began. The calculation leaves out thermal and zero-point expansion."]}, "run_times": {"this_property": ["Our DFT code, r²SCAN+rVV10 single point with density of states (64 atoms, 75 k-points, 400-point k-mesh for the density of states): 2.1 min on 16 vCPUs (Intel Xeon)."]}}